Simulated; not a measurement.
{"formula": "RuIrBi6", "space_group": "C2/m", "property": "orbital make-up of the electronic states", "method": {"name": "r²SCAN+rVV10, with Löwdin's projections of the states", "program": "our DFT code", "known_error": "In our tests on 61 crystals, our DFT code and VASP agreed within 0.05 eV on a centre and 1 point on a share nine times in ten, but another choice of orbitals often changes a share by 10 to 60% of itself, and typically moves a centre by 0.1 eV, or by 0.3 for an early metal's d and 0.7 for a metal's p."}, "notes": ["Our DFT code projects the states on free atoms' orbitals, made orthogonal by Löwdin's method, and our own script averages over energy, so counts and shares are approximate.", "A shell's centre is the mean energy of the middle 80% of its filled states, over all its element's atoms, and its marks are the means around their 10% and 90% points. Its count includes its share of the bonds, so a formally empty shell has one too.", "Energies are from the Fermi level, and states are counted down to −12 eV, or −17 for Bi 6s and Bi 6p. A shell may have gaps between its marks, so its centre is a mean and needn't be a level. Weight in a distant band can pull a mark far out, and the centre too.", "Densities of states are of both spins, and are converged to about 5%, except beside narrow peaks and in dips. Those at the Fermi level are averaged over about 0.1 eV, so beside a steep edge they take in its tail.", "The rest of the states lies in shells that aren't named, such as most elements' outer s, or in no orbital, as between the atoms. Most metals' empty p shells aren't projected on, so their neighbours' counts and shares take in part of that weight.", "These states are calculated without spin–orbit coupling, which would split Bi 6p and Ir 5d."], "caution": "The crystal's structure or ground state is in some doubt; see the notes after the results.", "structure": {"cell": {"a": 13.631, "b": 9.671, "c": 9.663, "beta": 134.78}, "sites": [["Ru", "4e", 0.25, 0.25, 0], ["Ir", "4f", 0.25, 0.25, 0.5], ["Bi", "4i", 0.16, 0, 0.5035], ["Bi", "4i", 0.17, 0, 0.8294], ["Bi", "8j", 0.0016, 0.3423, 0.6664], ["Bi", "8j", 0.1575, 0.1657, 0.1567]], "relaxed_in": "r²SCAN+rVV10", "starting_structure": "a calculated one from the Alexandria database"}, "values": {"filled_shells": {"Ru 4d": {"electrons_per_atom": 7.6, "centre_eV": -1.68, "lower_mark_eV": -3.7, "upper_mark_eV": -0.4}, "Ir 5d": {"electrons_per_atom": 8.2, "centre_eV": -2.39, "lower_mark_eV": -4.1, "upper_mark_eV": -0.9}, "Bi 6s": {"electrons_per_atom": 1.8, "centre_eV": -10.65, "lower_mark_eV": -12.2, "upper_mark_eV": -7.1}, "Bi 6p": {"electrons_per_atom": 3.1, "centre_eV": -2.54, "lower_mark_eV": -6.0, "upper_mark_eV": -0.4}}, "states_at_the_fermi_level_per_eV_per_atom": 0.89, "mean_states_per_eV_per_atom_in_ranges_from_the_fermi_level": {"−1.5 to 0 eV": 0.99, "−0.3 to 0 eV": 0.93, "0 to 0.3 eV": 0.42, "0 to 1.5 eV": 0.29}, "shares_at_the_fermi_level_percent": {"Bi 6p": 69, "Ru 4d": 19, "Ir 5d": 6, "Bi 6s": 2, "the rest": 3}, "states_at_the_fermi_level_per_eV_per_atom_of_its_element": {"Ru 4d": 1.36, "Ir 5d": 0.45, "Bi 6s": 0.024, "Bi 6p": 0.82}}, "ground_state": {"method": "r²SCAN+rVV10", "program": "our DFT code", "energy_above_hull_meV_per_atom": 68, "magnetic_order": "none"}, "notes_on_the_results": {"notes": ["Within 1.5 eV of the Fermi level the density of states, per eV and atom and averaged over about 0.1 eV, is highest (1.09) at the lower end of that range. Within 1.5 eV of the Fermi level it is lowest (0.005) at +0.45 eV.", "The remaining notes are on the crystal's structure and ground state.", "Spin–orbit coupling takes the ground state's density of states at the Fermi level from 0.89 to 0.58 per eV per atom. So large a change may come from a sharp peak, and is then unreliable."]}, "run_times": {"this_property": ["Our DFT code, r²SCAN+rVV10 single point with density of states (16 atoms, 5×5×5 k-mesh, 10×10×10 k-mesh for the density of states): 3.6 min on 16 vCPUs (Intel Xeon)."]}}